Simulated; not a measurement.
{"formula": "Cu2V2O7", "space_group": "C2/c", "property": "orbital make-up of the electronic states", "method": {"name": "r²SCAN, with Löwdin's projections of the states", "program": "our DFT code", "known_error": "In our tests on 61 crystals, our DFT code and VASP agreed within 0.05 eV on a centre and 1 point on a share nine times in ten, but another choice of orbitals often changes a share by 10 to 60% of itself, and typically moves a centre by 0.1 eV, or by 0.3 for an early metal's d and 0.7 for a metal's p."}, "notes": ["Our DFT code projects the states on free atoms' orbitals, made orthogonal by Löwdin's method, and our own script averages over energy, so counts and shares are approximate.", "A shell's centre is the mean energy of the middle 80% of its filled states, over all its element's atoms, and its marks are the means around their 10% and 90% points. Its count includes its share of the bonds, so a formally empty shell has one too.", "What a shell has below the lowest energy that is counted, as in the 2s bands of N, O and F, is left out, so its count can be short.", "Energies are from the valence-band top, and states are counted down to −12 eV. A shell may have gaps between its marks, so its centre is a mean and needn't be a level. Weight in a distant band can pull a mark far out, and the centre too.", "The shares of the highest filled and the lowest empty state are means over any states that are degenerate with them. Those within 0.3 eV can differ, since a flatter band nearby can outweigh that state.", "The rest of the states lies in shells that aren't named, such as most elements' outer s, or in no orbital, as between the atoms. Most metals' empty p shells aren't projected on, so their neighbours' counts and shares take in part of that weight.", "The remaining notes are on the crystal's structure and ground state.", "r²SCAN can choose the wrong magnetic order, or give one to a crystal that really has none."], "caution": "The crystal's structure or ground state is in some doubt; see the notes after the results.", "values": {"filled_shells": {"Cu 3d": {"electrons_per_atom": 9.1, "centre_eV": -1.91, "lower_mark_eV": -4.6, "upper_mark_eV": -0.4}, "V 3d": {"electrons_per_atom": 2.9, "centre_eV": -3.83, "lower_mark_eV": -5.3, "upper_mark_eV": -1.2}, "O 2p": {"electrons_per_atom": 4.9, "centre_eV": -3.15, "lower_mark_eV": -5.2, "upper_mark_eV": -0.8}}, "shares_within_0.3_eV_of_the_valence_band_top_percent": {"Cu 3d": 50, "O 2p": 42, "V 3d": 5, "the rest": 4}, "shares_within_0.3_eV_of_the_conduction_band_bottom_percent": {"Cu 3d": 54, "O 2p": 23, "V 3d": 17, "the rest": 6}, "shares_of_the_highest_filled_state_percent": {"Cu 3d": 51, "O 2p": 43, "V 3d": 3, "the rest": 3}, "shares_of_the_lowest_empty_state_percent": {"Cu 3d": 53, "V 3d": 25, "O 2p": 16, "the rest": 6}}, "structure": {"cell": {"a": 7.75, "b": 7.951, "c": 10.087, "beta": 109.85}, "sites": [["Cu", "8f", 0.1888, 0.0714, 0.4856], ["V", "8f", 0.2211, 0.2799, 0.7861], ["O", "4e", 0, 0.6304, 0.25], ["O", "8f", 0.1236, 0.0899, 0.1026], ["O", "8f", 0.2261, 0.0955, 0.8633], ["O", "8f", 0.2396, 0.2511, 0.3731]], "relaxed_in": "r²SCAN", "starting_structure": "a measured one from the Crystallography Open Database"}, "ground_state": {"method": "r²SCAN", "program": "our DFT code", "energy_above_hull_meV_per_atom": 0, "magnetic_order": "antiferromagnetic"}, "notes_on_the_results": {"notes": ["The remaining notes are on the crystal's structure and ground state.", "Without a U, the gap in r²SCAN of a compound with moments on an open d shell can be several times too narrow."]}, "run_times": {"this_property": ["Our DFT code, r²SCAN single point with density of states (22 atoms, 75 k-points, 726-point k-mesh for the density of states, spin-polarised): 5.5 min on 16 vCPUs (AMD EPYC)."]}}